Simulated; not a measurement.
{"formula": "BeSe", "space_group": "P6_3mc", "property": "point defect", "of": {"defect": "interstitial Li"}, "method": {"name": "HSE06 supercell at one k-point, with the atoms held where r²SCAN left them after a search in PBEsol, and corrected for its size", "program": "VASP 6.6.1, with our DFT code for the band gap and the permittivities, and pydefect 0.10.1 for the correction"}, "notes": ["Charges from +1 to −1 were calculated, in a supercell of 56 atoms whose images lie 9.6 Å apart. There, at one mean-value k-point, away from Γ, VASP relaxed nine defect structures with PBEsol, and then, with r²SCAN, the best at each charge that the defect held. A relaxation stops, often at its first step in the second functional, once it is predicted to gain under 4 meV more in the first or 8 meV in the second, and that gain is counted. One that runs out of steps may have up to 50 meV left. The size correction (after Kumagai and Oba) uses a static permittivity of 7.3 to 7.7 by axis.", "Only the nearest neighbours are listed, so longer bonds may be left out.", "The remaining notes are on the crystal's structure and ground state.", "The gap in r²SCAN is typically 20 to 30% too narrow, by our tests."], "caution": "Some of these results are doubtful; see the notes after them.", "values": {"host_band_gap_eV": 4.12, "stable_charges": [1, 0], "transition_levels": [{"charges": "+1/0", "above_valence_band_eV": 4.02, "below_conduction_band_eV": 0.1, "kind": "shallow donor"}]}, "structure": {"cell": {"a": 3.64, "c": 6.004}, "sites": [["Be", "2b", "1/3", "2/3", 0], ["Se", "2b", "1/3", "2/3", 0.3738]], "relaxed_in": "r²SCAN", "starting_structure": "a calculated one from the Alexandria database"}, "ground_state": {"method": "r²SCAN", "program": "our DFT code", "energy_above_hull_meV_per_atom": 7, "magnetic_order": "none"}, "notes_on_the_results": {"notes": ["VASP then ran HSE06 on two of the defect's structures and on the perfect cell, with the atoms held. Those are the states that were stable in r²SCAN or might become so, and the hybrid hasn't tested any other charge. The valence-band top is the perfect cell's highest level, moved by r²SCAN's step from its k-point to the true top, and the gap of 4.1 eV is HSE06's by our DFT code.", "As the Fermi level rises through the gap, the defect's charge goes from +1 to 0. (+1/0) is shallow: no deeper state of its electron was found, and a hydrogen-like model with a calculated band mass of 0.39 free-electron masses binds it by roughly 0.097 eV. No negative state was found to be stable in the gap.", "Counting from the valence-band top, the study from r²SCAN's energies, in the same gap, has (+1/0) shallow, about 0.097 eV from the conduction-band bottom by a hydrogen-like model.", "At a charge of +1, it has 3 Be at 2.42 Å and 6 Se at 2.50 to 2.70 Å.", "In HSE06 some of the charge is in a band at a charge of 0, so that state is left out.", "These further numbers aren't settled. A state at a charge of 0 isn't counted, since some of the charge is in a band. If it is counted, then by HSE06's own states, at +1 and 0, (+1/0) lies 0.26 eV below the conduction-band bottom. The energy of so spread an electron depends on the cell. At its one k-point, the perfect crystal's lowest empty level lies 0.22 eV above the conduction-band bottom, and the electron gains up to 0.14 eV by exchange with itself.", "A shallow level's depth isn't the hybrid's own, since the model takes its mass and permittivity from the study in r²SCAN. HSE06 often makes so wide a gap too narrow, by a few tenths of an eV or, in the widest, by over 2 eV, so levels may lie further from one edge or both than is given, and one just inside the true gap may be missed.", "The remaining notes are on the crystal's structure and ground state.", "The crystal lies 7 meV per atom above another structure of this formula, one from the Materials Project in space group F-43m."], "on_the_method": {"known_error": "This sort of defect wasn't checked systematically, but donors' levels deeper than 0.1 eV were 0.3 eV from measured ones on average, and anion vacancies' 0.5 eV."}}, "run_times": {"this_property": ["Our DFT code, r²SCAN single point (4 atoms, 196 k-points): 4 s on 4 vCPUs (Intel Xeon).", "Our DFT code, HSE06 single point with band energies (4 atoms, 75 k-points, bands at 4 k-points): 7 s on 16 vCPUs (AMD EPYC).", "Our DFT code, r²SCAN single point with band energies (4 atoms, 320 k-points, bands at 4 k-points): 4 s on 4 vCPUs (Intel Xeon).", "Our DFT code, r²SCAN DFPT Γ-point phonons, permittivity and Born charges with their ground state (4 atoms, 196 k-points, further k-points of its own for the field's response): 19 s on 4 vCPUs (AMD EPYC).", "pydefect, finite-size charge corrections, 10 runs: 1 to 2 s each on 4 vCPUs, summing to 19 s.", "Its runs, timed or not, include those on the perfect crystal, and the semilocal search for the defect's structures."]}}